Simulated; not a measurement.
{"formula": "Rb2PdBr3F", "space_group": "Amm2", "property": "spin–orbit splittings at the band edges", "method": {"name": "r²SCAN with spin–orbit coupling", "program": "dft", "known_error": "In our tests on 11 semiconductors with no atom heavier than tellurium, r²SCAN's split-off energies were typically 5% under the measured ones (in Carrier and Wei, arXiv:cond-mat/0403409), while its gaps are usually too narrow, and its spin splittings have had only one test against measurement (Sakano et al., arXiv:1205.3005)."}, "notes": ["The bands, and so the gap, were made self-consistent with spin–orbit coupling, with no atom moved.", "Coordinates of k are in the reciprocal axes of the conventional cell.", "The remaining notes are on the crystal's structure and ground state.", "In our tests on compounds of Rh, Ir, Pd, Pt or Au with oxygen or a halogen, the gap in r²SCAN+rVV10 was typically 30 to 50% narrower than HSE06's, which may itself be too wide."], "caution": "Some of these results are doubtful; see the notes after them.", "values": {"r²SCAN_gap_without_the_coupling_eV": 1.4, "r²SCAN_gap_with_the_coupling_eV": 1.34, "valence_top_at": "near k = (0, 0.08, 1)", "conduction_bottom_at": "zone-boundary point k = (0, 0, 1)", "valence_spin_splitting_meV": 12, "valence_spin_splitting_coefficient_α_eV_Å": 0.11, "conduction_spin_splitting_meV": 0, "conduction_spin_splitting_coefficient_α_eV_Å": "under 0.05"}, "structure": {"cell": {"a": 4.163, "b": 9.128, "c": 11.007}, "sites": [["Rb", "4d", 0, 0.2057, 0], ["Pd", "2b", 0.5, 0, 0.2457], ["Br", "2b", 0.5, 0, 0.4632], ["Br", "4e", 0.5, 0.2309, 0.7448], ["F", "2b", 0.5, 0, 0.0594]], "relaxed_in": "r²SCAN+rVV10", "starting_structure": "a calculated one, made by putting other elements into a structure from the Materials Project or the Crystallography Open Database and relaxing it with the learned potential PET-OMat"}, "ground_state": {"method": "r²SCAN+rVV10", "program": "dft", "energy_above_hull_meV_per_atom": 11, "magnetic_order": "none"}, "notes_on_the_results": {"notes": ["r²SCAN's gap with the coupling, 1.34 eV, is well under HSE06's with spin–orbit coupling, 2.49, which can make the spin splittings many times too large.", "Without the coupling, the valence edge at the zone-boundary point k = (0, 0, 1) has three levels within 381 meV. With it, the second pair of levels there lies 229 meV lower than the first, and the third 506 meV lower. The closest fit to one threefold level has a split-off energy of 281 meV. That doesn't count as a value, since levels so far apart may be unrelated, and fit by chance.", "Without the coupling, the conduction edge isn't a threefold level that lies clear of the other bands, so it gets no split-off energy.", "Spins at the valence edge: the band's two branches lie 12 meV apart. The edge lies 0.057 Å⁻¹ from the zone-boundary point k = (0, 0, 1), where time reversal makes them meet, and 3.4 meV higher than the band there. Near that point they part by 2αk, with a linear coefficient α of 0.11 eV Å along [0 1 0] and next to nothing across it. The spins keep mostly to one axis, along [1 0 0]. Their component along it makes up 99% of their squared length, with each direction of k weighted by its splitting squared. Rashba's pattern makes up 38% of the spins' squared length, with the same weights.", "Spins at the conduction edge: the band's two branches lie within 1 meV of each other. Near the zone-boundary point k = (0, 0, 1) they have no splitting that is linear in k, or one with a coefficient under 0.05 eV Å. The fit gives about 0.038, which is too small to be resolved here."]}, "run_times": {"this_property": ["r²SCAN single point, 2 runs (7 atoms): 8 s (48 k-points) and 16 s (192 k-points) on 4 vCPUs (Intel Xeon).", "r²SCAN single point with band energies, 2 runs (7 atoms, 48 k-points): 11 s (bands at 27 k-points) and 32 s (bands at 76 k-points) on 4 vCPUs (Intel Xeon).", "r²SCAN+SOC single point with band energies (7 atoms, 48 k-points, with a search for the band edges over many further k-points): 23 s on 16 vCPUs (Intel Xeon).", "Together these used 11 vCPU-minutes."]}}